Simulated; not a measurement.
{"formula": "C7H7MnN7O", "space_group": "Cc", "property": "surface energy and band edges", "of": {"face": "(0 1 0)", "termination": "N, with H at 0.47 Å, N (out of CN) at 0.63 Å, H (out of CH2) at 0.91 Å, HN (out of CHN) at 1.20 Å, C (out of CHN) at 1.44 Å, CH (out of CH2) at 1.65 Å, C (out of CN) at 1.99 Å, 2 H at 2.32 Å, C at 2.45 Å and N at 2.84 Å beneath it as cut"}, "method": {"name": "r²SCAN+rVV10 on a slab, with HSE06 for the band edges that are marked so", "program": "dft", "known_error": "Magnets with a gap are untested, and on ten faces of other crystals ionisation energies were on average 0.8 eV too low in r²SCAN and 0.4 eV off in HSE06, and up to 1.7 and 1.1 too low."}, "notes": ["The slab was started in the crystal's magnetic order, and no other was tried at the face.", "The band edges are the crystal's own, and leave out the face's states in the gap.", "The moments are sizes, for each element's outermost atoms, however deep those lie. Each is within a sphere whose radius is about 0.4 of its atom's shortest bond, so a change in that bond at the face changes the value by that alone.", "The cut isn't flat, but goes round some atoms.", "The cut breaks 2.3 Mn–N (2.20 Å) bonds per nm², for the two new faces together.", "The slab's atoms weren't shaken in DFT, so any distortion that orders the orbitals at the face may have been missed. In our tests with a U on six faces whose ions have a choice of orbitals, shaking lowered two surface energies, by 12 and 23%.", "The slab is bare and stoichiometric. A learned potential (PET-OMat) chose its cut and starting positions, from which r²SCAN+rVV10 relaxed it, with its middle held. A reconstruction may have been missed.", "The remaining notes are on the crystal's structure and ground state.", "r²SCAN makes azides too stable beside N₂. So an azide can seem stable though the real one would release energy by giving off N₂.", "Without a U, the gap in r²SCAN+rVV10 of a compound with moments on an open d shell can be several times too narrow.", "r²SCAN+rVV10 can choose the wrong magnetic order, or give one to a crystal that really has none."], "caution": "Some of these results are doubtful; see the notes after them.", "structure": {"cell": {"a": 11.218, "b": 11.21, "c": 8.487, "beta": 115.63}, "sites": [["Mn", "4a", 0.0006, 0.173, 0.002], ["C", "4a", 0.0941, 0.3964, 0.5924], ["C", "4a", 0.1395, 0.4866, 0.521], ["C", "4a", 0.1601, 0.2878, 0.6313], ["C", "4a", 0.2498, 0.4656, 0.4904], ["C", "4a", 0.2698, 0.2742, 0.597], ["C", "4a", 0.3127, 0.0624, 0.7222], ["C", "4a", 0.35, 0.1632, 0.6388], ["O", "4a", 0.4473, 0.1585, 0.6073], ["N", "4a", 0.0471, 0.0594, 0.3421], ["N", "4a", 0.1018, 0.1153, 0.2762], ["N", "4a", 0.1893, 0.2243, 0.0212], ["N", "4a", 0.2949, 0.2356, 0.1372], ["N", "4a", 0.3133, 0.3617, 0.5265], ["N", "4a", 0.4026, 0.2456, 0.2479], ["N", "4a", 0.4929, 0.5062, 0.4112], ["H", "4a", 0.0097, 0.4102, 0.6204], ["H", "4a", 0.0921, 0.4271, 0.9907], ["H", "4a", 0.1269, 0.2164, 0.6884], ["H", "4a", 0.2143, 0.0285, 0.637], ["H", "4a", 0.2899, 0.466, 0.9366], ["H", "4a", 0.3055, 0.0927, 0.8403], ["H", "4a", 0.3843, -0.0096, 0.7548]], "relaxed_in": "r²SCAN+rVV10", "starting_structure": "a measured one from the Crystallography Open Database", "slab": {"atoms": 138, "thickness_A": 16.8, "surface_cell": {"a": 8.49, "b": 10.75, "gamma": 109.8}}}, "values": {"surface_energy_J_per_m2": 0.25, "ionisation_energy_eV": 5.17, "electron_affinity_eV": 4.05, "ionisation_energy_hse06_eV": 6.09, "electron_affinity_hse06_eV": 3.66, "gap_at_face_eV": 0.75, "filled_surface_states_above_valence_top_eV": 0.37, "tensile_surface_stress_averaged_over_directions_N_per_m": 0.2, "outer_atoms_move_out_from_slab_middle_A": {"N": -0.82}, "moment_within_spheres_of_topmost_atoms_μB": {"Mn": 3.92}, "their_moment_within_spheres_in_the_crystal_μB": {"Mn": 4.06}}, "ground_state": {"method": "r²SCAN+rVV10", "program": "dft", "energy_above_hull_meV_per_atom": 319, "magnetic_order": "antiferromagnetic"}, "notes_on_the_results": {"notes": ["Relaxing moves N atoms by up to 2.2 Å, so the values are of a face that has rearranged, and may no longer end as it was cut."]}, "run_times": {"this_property": ["The learned potential PET-OMat, first guess at the structure, which DFT may not use (46 atoms): 24 s on 4 vCPUs (AMD EPYC).", "The learned potential PET-OMat, screening and relaxations of candidate slabs, 7 runs: from 11 s (at most 96 atoms) to 22 min (at most 200 atoms, 9 faces) on 16 vCPUs, summing to 49 min.", "r²SCAN+rVV10 relaxation in a fixed cell, 2 runs (spin-polarised, cell with vacuum): 3.5 min (92 atoms, 4 k-points, 22 steps) and 8.8 min (138 atoms, 9 k-points, 16 steps) on 16 vCPUs (AMD EPYC).", "r²SCAN+rVV10 single point, 21 runs (spin-polarised): from 23 s (46 atoms, 36 k-points) to 9.9 min (138 atoms, 49 k-points, cell with vacuum) on 16 vCPUs (AMD EPYC), summing to 72 min.", "r²SCAN+rVV10 single point (230 atoms, 30 k-points, spin-polarised, cell with vacuum): 14 min on 32 vCPUs (Intel Xeon).", "r²SCAN+rVV10 single point with band energies, 2 runs (spin-polarised): 17 s (46 atoms, 18 k-points, bands at 1 k-point) and 4.7 min (138 atoms, 12 k-points, bands at 17 k-points, cell with vacuum) on 16 vCPUs (AMD EPYC).", "HSE06 single point with band energies (46 atoms, 18 k-points, bands at 1 k-point, spin-polarised): 80 s on 16 vCPUs (AMD EPYC).", "HSE06 single point (92 atoms, 4 k-points, spin-polarised, cell with vacuum): 2.9 min on 16 vCPUs (AMD EPYC).", "Together these used 45 vCPU-hours.", "These runs were for 6 cuts of its faces together."]}}